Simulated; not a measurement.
{"formula": "FePdPt2O6", "space_group": "Cmmm", "property": "magnetic ground state among collinear orders", "method": {"name": "r²SCAN+U (U = 2.5 eV on Fe)", "program": "dft", "known_error": "On oxides and halides with a U in our tests, it told rightly whether a magnet has a net moment or is an antiferromagnet in 158 of 184, missed measured ordered moments by 0.3 μB on average, and gave an order to 10 of 11 that really have none. Its competing phases and elements may have used one too. Put on one zero, their energies agreed within 0.13 meV per atom in nine of ten, but about one magnetic run in fifty ended in another state."}, "notes": ["The moments are spins alone, and a site's is that within a sphere whose radius is about 0.4 of its atom's shortest bond.", "The values with spin–orbit coupling rest on a further run, with no atom moved and the spins started along c. All the others leave it out.", "In our tests on oxides, the gap in r²SCAN with a U missed measured ones by 0.5 eV on average, and was about as often too wide as too narrow."], "caution": "Some of these results are doubtful; see the notes after them.", "structure": {"cell": {"a": 7.1, "b": 10.017, "c": 3.155}, "sites": [["Fe", "2a", 0, 0, 0], ["Pd", "2b", 0.5, 0, 0], ["Pt", "4f", 0.25, 0.25, 0.5], ["O", "4j", 0, 0.151, 0.5], ["O", "8p", 0.2113, 0.372, 0]], "relaxed_in": "r²SCAN+U (U = 2.5 eV on Fe)", "starting_structure": "a calculated one from the Open Quantum Materials Database"}, "values": {"magnetic_order": "antiferromagnetic", "kind_of_order_is_decided_in_this_method": true, "net_moment_μB_per_formula_unit": 0.0, "site_moments_μB": {"Fe": [3.54, -3.54]}, "with_spin_orbit": {"sizes_of_spin_moments_μB": {"Fe": 3.54}}, "without_it_on_the_same_k_points": {"sizes_of_spin_moments_μB": {"Fe": 3.54}}, "list_of_orders": [{"order": "the ground state's order (spins opposed in all of the Fe–Fe pairs at 3.15 Å and all at 6.14 Å)", "energy_meV_per_magnetic_atom": -5.0}, {"order": "spins opposed in all of the Fe–Fe pairs at 3.15 Å and half at 6.14 Å", "energy_meV_per_magnetic_atom": -4.2}, {"order": "spins opposed in half of the Fe–Fe pairs at 3.15 Å and all at 6.14 Å", "energy_meV_per_magnetic_atom": -3.4}, {"order": "spins opposed in all of the Fe–Fe pairs at 3.15 Å and none at 6.14 Å", "energy_meV_per_magnetic_atom": -3.2}, {"order": "parallel spins", "energy_meV_per_magnetic_atom": 0}]}, "ground_state": {"method": "r²SCAN+U", "program": "dft", "energy_above_hull_meV_per_atom": 8}, "notes_on_the_results": {"notes": ["By their coarse meshes of k-points, the list's energies can be several meV off.", "Spins are opposed in all of the Fe–Fe pairs at 3.15 Å.", "This is the lowest state found from nine collinear starts. The list's distances and energies, per Fe, are from rougher runs with fewer k-points, on the structure relaxed from parallel spins. With the full k-points, and relaxed only where that promised a gain, this state lies 5.0 meV per Fe below parallel spins. Relaxing this order promised next to no gain, so its structure is the one to which the parallel start relaxed. The list leaves out further states, from −2.0 up.", "The electrons with a U may settle in several states, and this is the lowest that a search found in this cell."]}}